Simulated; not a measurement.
{"step": "hfac* + H2O* → Hhfac* + OH*", "abbreviations": {"Hhfac": "hexafluoroacetylacetone (enol), C5H2O2F6", "hfac": "hexafluoroacetylacetonate, C5HO2F6"}, "face": "Rh(211)", "about": "Part of a network of reactions for the thermal atomic layer deposition of Rh on itself. The slab was cut from the crystal at rev-vdW-DF2's lattice (a = 3.811 Å), and is 8.4 Å thick, with its lowest 50% of atoms held. It has (111) terraces three atoms wide, between (100) steps. In rev-vdW-DF2's tests of this slab with Cl, CO and an adatom, a finer k-mesh than the energies' moved an energy of adsorption by up to 0.02 eV (1.3%), a wider cell (where the site was the same) by 0.006 eV (0.4%), and more held layers by 0.03 eV (1.7%), where the percentages are of those energies' mean size. The clean slab has no moment in rev-vdW-DF2, but r²SCAN+rVV10 has a magnetic state that is 2 meV an atom lower, which isn't used.", "method": "Plane-wave PAW DFT in our DFT code. rev-vdW-DF2 made the structures and vibrations, from starts that learned potentials proposed, and r²SCAN+rVV10, optB88-vdW and RPBE are single points on those structures. optB88-vdW is close kin to rev-vdW-DF2, so their agreement shows little, and RPBE has no dispersion, so it binds large fragments too weakly. A star marks what is adsorbed. Each fragment is alone in its cell on a clean face, where a film that grows is crowded and rough. Energies are electronic, with no zero-point energy unless they say so. The slab is Rh120, with its lowest 60 atoms held, in a cell of 1.78 nm² by 25 Å, with a dipole correction. Its k-mesh is 2×2 shifted for structures and 2×2 shifted for energies, which are extrapolated from a Gaussian smearing of 0.2 eV. Each energy had a search for lower electronic states. rev-vdW-DF2's also tested for a magnet, and the other methods have spin only where it found one. Wavenumbers are with the slab held still, so by the reduced mass the stretch of a bond to one of its atoms is too low, by up to about half where that atom is much the lighter. Reactants and products are each at their lowest found, and apart, from runs that aren't among those timed here. Atoms count as bonded within 1.22 times the sum of their covalent radii plus 0.1 Å, and hollows of different stacking aren't told apart.", "search": "The learned potential PET-MAD began 18 scans and 40 guesses with the bonds half made, and refined the lowest, which it also tried at 24 other places. Another learned potential climbed from 32 copies of the lowest tops. DFT tried 4 of the lowest paths, and a lower one may exist. Moves between sites and conformers are taken to be faster than the step. One calculator jumped between all these structures, which is the likely cause of any warning on its trajectory's energy.", "known_errors": ["Against 15 barriers of small molecules on Ru, Rh, Ir and NiAl, derived from measurements (three are those of functionals that match molecular beams, one of them RPBE), the mean absolute error was 0.41 eV (46% of the mean size) in rev-vdW-DF2, 0.50 (55%) in r²SCAN+rVV10, 0.35 (39%) in optB88-vdW and 0.16 (18%) in RPBE. On average rev-vdW-DF2 put the 7 from the gas 0.56 eV (77%) too low, the 5 splittings on the surface 0.29 eV (31%) too low and the 3 recombinations 0.28 eV (22%) too high. In rev-vdW-DF2, 29 differences between them of over 0.2 eV (0.87 on average) were 58% off, and 86% had the right sign. So rev-vdW-DF2 missed our pass mark (0.2 eV and 25%, with differences under 50% off and 85% right in sign). RPBE met it. Trends between faces are barely tested. No measured case had a halogen, a precursor or a large ligand, or was on Mo or a silicide.", "A random 162 steps were searched again on PET-MAD alone, about three times as hard and from another seed. In rev-vdW-DF2 its top was over 0.1 eV lower (about 14% of a typical barrier) in 24, and that much higher in 11. Only 10 of the lower ones were converged saddles that lead to the products, and those were at most 0.5 eV lower.", "As a test of the program alone, VASP made r²SCAN+rVV10 single points on the same structures for 1099 steps of smaller fragments without spin. Its barriers differed from our DFT code's by a mean 0.004 eV (0.6% of their mean size), and by at most 0.03."], "outcome": "The top is a saddle that was converged on DFT's forces, with a negative curvature along its mode. DFT relaxations from its two sides gave the structures before and after it. Those could stop at 0.05 eV/Å, so either may be a shelf and no true minimum.", "top_above_the_reactants_eV": {"rev-vdW-DF2": 0.41, "r²SCAN+rVV10": 0.42, "optB88-vdW": 0.39, "RPBE": 0.51, "range": "0.12 eV, 28% of their mean size (0.03 eV without RPBE)"}, "reaction_energy_eV": {"rev-vdW-DF2": -0.34, "r²SCAN+rVV10": -0.32, "optB88-vdW": -0.37, "RPBE": -0.62, "range": "0.30 eV, 73% of their mean size (0.05 eV without RPBE)", "signs": "agree"}, "rates": {"about": "By transition-state theory, at kT/h over the highest in free energy of the top and the two sides, with no tunnelling, diffusion or count of equivalent paths. Where two fragments meet, a constant is per site, and is to be multiplied by both coverages. The adsorbate's atoms vibrate harmonically on a rigid slab, with imaginary modes and those under 50 cm⁻¹ raised to that, which understates the entropy of what is loosely bound.", "°C": [200, 300, 400], "forward": {"rev-vdW-DF2_zero_point_change_to_the_top_eV": -0.09, "rev-vdW-DF2_prefactor_over_the_top_at_300_°C_per_s": "2.0e+11", "log10_rate_constant_per_s": {"rev-vdW-DF2": [7.9, 8.4, 8.8], "r²SCAN+rVV10": [7.8, 8.4, 8.8], "optB88-vdW": [8.1, 8.7, 9.0], "RPBE": [6.8, 7.6, 8.1], "range": [1.3, 1.1, 0.9], "range_without_RPBE": [0.3, 0.3, 0.2]}}, "backward": {"rev-vdW-DF2_zero_point_change_to_the_top_eV": -0.13, "rev-vdW-DF2_prefactor_over_the_top_at_300_°C_per_s": "3.5e+12", "log10_rate_constant_per_s": {"rev-vdW-DF2": [5.9, 7.1, 7.9], "r²SCAN+rVV10": [6.0, 7.2, 8.0], "optB88-vdW": [5.9, 7.1, 7.9], "RPBE": [1.8, 3.7, 5.1], "range": [4.2, 3.5, 2.9], "range_without_RPBE": [0.1, 0.1, 0.1]}}}, "in_rev-vdW-DF2": {"apart": {"hfac*": "O to 2 Rh (×2); C to 1 Rh (×3)", "H2O*": "O to 1 Rh", "OH*": "O to 2 Rh", "Hhfac*": "O to 1 Rh; C to 1 Rh (×3)"}, "along_the_path": {"before": {"eV_against_the_top_on_the_structures_mesh": -0.48, "parting_O15–H17_Å": 0.99, "forming_O1–H17_Å": 1.99, "bonded": "O to 1 Rh (×2); C to 1 Rh (×3); O to 2 Rh"}, "top": {"eV_against_the_top_on_the_structures_mesh": 0.0, "parting_O15–H17_Å": 1.29, "forming_O1–H17_Å": 1.18, "bonded": "O to 1 Rh; C to 1 Rh (×3); O to 2 Rh (×2)"}, "after": {"eV_against_the_top_on_the_structures_mesh": -0.2, "parting_O15–H17_Å": 1.93, "forming_O1–H17_Å": 0.99, "bonded": "C to 1 Rh (×3); O to 2 Rh (×2)"}}, "at_the_top": {"bonds_to_the_slab_Å": {"O1–Rh(s)": [2.28], "C2–Rh(s)": [2.17], "C3–Rh(s)": [2.21], "C5–Rh(s)": [2.13], "O6–Rh(s)": [2.09, 2.25], "O15–Rh(s)": [2.17, 2.38]}, "own_bonds_Å": {"O1–C2": 1.37, "C2–C3": 1.44, "C3–C5": 1.48, "C5–O6": 1.38, "C5–C7": 1.54, "C7–F8": 1.36, "C7–F9": 1.36, "C7–F10": 1.35, "C2–C11": 1.53, "C11–F12": 1.36, "C11–F13": 1.36, "C11–F14": 1.35, "O1–H17": 1.18}, "bader_charge_e": -1.18, "bader_charges_e": {"O1": -1.06, "C2": 0.52, "C3": -0.08, "C5": 0.5, "O6": -0.94, "C7": 1.74, "F8": -0.61, "F9": -0.65, "F10": -0.64, "C11": 1.74, "F12": -0.61, "F13": -0.64, "F14": -0.65, "O15": -1.08}, "work_function_eV": {"clean": 5.14, "with_it": 5.29}, "d_band_centre_of_the_bonded_atoms_when_clean_eV": -1.69, "largest_move_of_a_slab_atom_Å": 0.24, "wavenumbers_cm-1": "911i 53 54 58 65 67 81 103 128 148 183 191 224 229 282 306 314 345 374 402 429 459 476 484 508 531 545 588 627 631 678 725 762 793 805 883 962 1000 1051 1062 1090 1092 1151 1177 1199 1286 1377 1403 1523 3055 3653", "structure_Å": "O1 0.00 0.00 1.98; C2 -1.21 -0.55 1.66; C3 -1.44 -1.95 1.42; H4 -2.48 -2.25 1.55; C5 -0.54 -3.13 1.44; O6 0.82 -2.99 1.58; C7 -1.07 -4.23 2.38; F8 -0.95 -3.82 3.67; F9 -2.38 -4.51 2.18; F10 -0.38 -5.39 2.28; C11 -2.35 0.19 2.37; F12 -2.16 0.14 3.71; F13 -2.40 1.51 2.04; F14 -3.58 -0.33 2.12; O15 0.45 2.37 1.83; H16 1.30 2.58 2.25; H17 0.07 1.17 2.12; Rh(s) 0.72 0.87 0.00; Rh(s) -1.27 -0.86 -0.49; Rh(s) -0.72 -3.52 -0.64; Rh(s) 1.70 -4.38 0.05; Rh(s) 1.31 -1.76 -0.03; Rh(s) 0.09 3.56 0.05"}}, "notes": ["Whatever has over nine atoms other than H is in a wider cell than the rest. Each energy is taken against its own cell's clean slab."], "run_times": ["a search for a fragment's poses with the learned potential PET-MAD (134 atoms): 1,360 s on 16 vCPUs (AMD EPYC).", "a search for a step's saddles with the learned potential PET-MAD (137 atoms): 1,391 s on 16 vCPUs (AMD EPYC).", "rev-vdW-DF2 search for a saddle and its ends in our DFT code, with the learned potential PET-MAD choosing the steps, 2 runs (137 atoms): 1,357 to 2,693 s each on 16 vCPUs (Intel Xeon).", "rev-vdW-DF2 relaxation of a slab in our DFT code (120 atoms): 124 s on 16 vCPUs (AMD EPYC).", "rev-vdW-DF2 single point on a slab in our DFT code, with a search for lower electronic states, 3 runs (120 to 137 atoms): 351 to 678 s each on 16 vCPUs (AMD EPYC, Intel Xeon).", "r²SCAN+rVV10 single point on a slab in our DFT code, with a search for lower electronic states, 2 runs (120 to 137 atoms): 295 to 311 s each on 16 vCPUs (AMD EPYC).", "optB88-vdW single point on a slab in our DFT code, with a search for lower electronic states, 2 runs (120 to 137 atoms): 85 to 267 s each on 16 vCPUs (AMD EPYC, Intel Xeon).", "RPBE single point on a slab in our DFT code, with a search for lower electronic states, 2 runs (120 to 137 atoms): 100 to 174 s each on 16 vCPUs (AMD EPYC, Intel Xeon).", "searches for saddles and their ends with a learned potential, and not DFT (137 atoms): 35 s on one shared H100.", "rev-vdW-DF2 force constants of an adsorbate by finite differences in our DFT code, 3 runs (137 atoms): 1,860 to 2,666 s each on 16 vCPUs (AMD EPYC, Intel Xeon)."]}